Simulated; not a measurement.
{"material": "amorphous La₀.₇Ta₀.₃O₁.₈ on Ge", "family": "amorphous insulators on silicon, germanium and other cubic channels", "design": {"channel": "Ge", "host": "La", "guest": "Ta", "share": 0.3, "nitrogen": 0}, "what": "one periodic stack of amorphous La₀.₇Ta₀.₃O₁.₈ and Ge(001), with two interfaces", "formula": "La28Ta12Ge88O88", "method": "A stack is periodic, with two abrupt interfaces on Ge(001), and has no native oxide, interlayer, hydrogen or fixed charge. The insulator has just enough extra anions to take the electrons of the faces' cut bonds. The insulator was melted and quenched between the faces by the learned potential PET-MAD, with every mass set to 25 u, under restraints that keep the channel whole, its back bonds free of anions, the anions apart and the film unpolarised. Then r²SCAN relaxed it for up to about eight steps at one k-point, with the channel's inner planes held, and lined up the two sides by the potentials at their atoms. The insulator's edges are medians over 6 cells of the glass alone, which PET-MAD quenched and r²SCAN relaxed. They are from PBE0 with 1/ε∞ of exact exchange, in one snapshot of PET-MAD's zero-point and 300 K vibrations. The channel's edges are HSE06's at r²SCAN's lattice, with the valence edge raised as spin–orbit coupling raises r²SCAN's. The code is our DFT code, but for the channel's lattice and spin–orbit shift and the glass's ε∞, which are VASP's.", "check_against_measurements": {"summary": "This method failed its check, against internal photoemission from one group on 12 channels and photoemission from seven groups on silicon. Between channels, a change in the insulator's conduction edge over the channel's valence edge was 0.68 eV off (root mean square), where 0.5 was allowed and predicting no change gives 0.70. A change of insulator was 0.69 eV off for electrons, against 0.64, and 0.87 for holes, against 0.92. Without silica, both were about twice as far off as predicting no change. Against internal photoemission, the conduction edges of insulators other than silica lay 0.5 eV too low on silicon, on average, and 0.5 eV too high on germanium. Barriers for holes were 0.7 eV too high on average, and Al₂O₃'s and HfO₂'s on silicon 0.9 to 2.3 eV too high. Nine of the alloy channels weren't compared, SiGe among them. The channel's gap, which the barrier for electrons subtracts, is unchecked, as are the density, the permittivity and the bonds.", "properties": {}}, "caveats": ["The potential feels no long-range field, and it sets where the ions near the interface end up, and so the interface's dipole. Melting eight pairs again in r²SCAN moved their mean barriers by up to 0.7 eV, and the standard errors leave that out.", "A stack has a gap if r²SCAN gives it over 0.3 eV at its one k-point. The others are averaged in, and the mean is unsound if they are the majority.", "By our own rule, a cell is partly crystallised if its cations' strongest Bragg peak is over half a perfect crystal's. Glassy ones have 0.15 to 0.4 of it, and some lie between.", "The hybrid's gaps of these glasses can miss those of real films by about 2 eV either way. Silica's is 9.9 eV against a measured 8.9 (Afanas'ev and Stesmans, 2000)."], "against_photoemission": "This very pair wasn't compared. In the check's Hf₂La₂O₇ on Ge, the insulator's conduction edge over the channel's valence edge is 0.71 eV above one group's measured value, and the barrier for holes is 0.65 eV below what follows from that group's gap of the insulator. This design may miss by another amount.", "this_stack": {"electron_barrier_ev": 2.322, "hole_barrier_ev": 2.73, "r2scan_gap_at_one_k_point_ev": 0.696}, "mean_of_all_stacks": {"electron_barrier_ev": 2.734, "hole_barrier_ev": 2.319, "percent_with_a_gap": 80.0}, "partly_crystallised": false, "strongest_bragg_peak_of_the_cations": 0.334, "mean_atom_of_the_channel_faces": {"bonds_to_insulator_anions": 2.062, "bonds_to_insulator_cations": 0.0, "bonds_along_the_face": 0.0, "share_with_under_four_bonds": 0.0}, "largest_force_left_ev_angstrom": 0.544, "quench_ps": 14.1, "structure_from_learned_potential": {"lattice_angstrom": [[11.361, 0.0, 0.0], [0.0, 11.361, 0.0], [0.0, 0.0, 32.049]], "sites_fractional": [["Ge", 0.0182, 0.0159, 0.4437], ["Ge", 0.241, 0.2227, 0.4386], ["Ge", 0.9568, 0.4551, 0.4453], ["Ge", 0.2536, 0.7428, 0.4406], ["Ge", 0.475, 0.9466, 0.46], ["Ge", 0.7561, 0.231, 0.4376], ["Ge", 0.5288, 0.5194, 0.4484], ["Ge", 0.7387, 0.7282, 0.4489], ["Ge", 0.1191, 0.3673, 0.4015], ["Ge", 0.3867, 0.1029, 0.3999], ["Ge", 0.1219, 0.8687, 0.399], ["Ge", 0.3843, 0.6173, 0.4002], ["Ge", 0.6197, 0.3674, 0.4006], ["Ge", 0.884, 0.1165, 0.3949], ["Ge", 0.621, 0.869, 0.405], ["Ge", 0.8676, 0.6143, 0.4012], ["Ge", 0.0015, 0.2507, 0.3532], ["Ge", 0.2482, 0.9968, 0.3548], ["Ge", 0.9943, 0.7432, 0.3565], ["Ge", 0.248, 0.4964, 0.3572], ["Ge", 0.4935, 0.2447, 0.3553], ["Ge", 0.7449, 0.9929, 0.3565], ["Ge", 0.5007, 0.7502, 0.3559], ["Ge", 0.7443, 0.4945, 0.3554], ["Ge", 0.125, 0.125, 0.3102], ["Ge", 0.375, 0.375, 0.3102], ["Ge", 0.125, 0.625, 0.3102], ["Ge", 0.375, 0.875, 0.3102], ["Ge", 0.625, 0.125, 0.3102], ["Ge", 0.875, 0.375, 0.3102], ["Ge", 0.625, 0.625, 0.3102], ["Ge", 0.875, 0.875, 0.3102], ["Ge", 0.0, 0.0, 0.2659], ["Ge", 0.25, 0.25, 0.2659], ["Ge", 0.0, 0.5, 0.2659], ["Ge", 0.25, 0.75, 0.2659], ["Ge", 0.5, 0.0, 0.2659], ["Ge", 0.75, 0.25, 0.2659], ["Ge", 0.5, 0.5, 0.2659], ["Ge", 0.75, 0.75, 0.2659], ["Ge", 0.125, 0.375, 0.2215], ["Ge", 0.375, 0.125, 0.2215], ["Ge", 0.125, 0.875, 0.2215], ["Ge", 0.375, 0.625, 0.2215], ["Ge", 0.625, 0.375, 0.2215], ["Ge", 0.875, 0.125, 0.2215], ["Ge", 0.625, 0.875, 0.2215], ["Ge", 0.875, 0.625, 0.2215], ["Ge", 0.0, 0.25, 0.1772], ["Ge", 0.25, 0.0, 0.1772], ["Ge", 0.0, 0.75, 0.1772], ["Ge", 0.25, 0.5, 0.1772], ["Ge", 0.5, 0.25, 0.1772], ["Ge", 0.75, 0.0, 0.1772], ["Ge", 0.5, 0.75, 0.1772], ["Ge", 0.75, 0.5, 0.1772], ["Ge", 0.125, 0.125, 0.1329], ["Ge", 0.375, 0.375, 0.1329], ["Ge", 0.125, 0.625, 0.1329], ["Ge", 0.375, 0.875, 0.1329], ["Ge", 0.625, 0.125, 0.1329], ["Ge", 0.875, 0.375, 0.1329], ["Ge", 0.625, 0.625, 0.1329], ["Ge", 0.875, 0.875, 0.1329], ["Ge", 0.0098, 0.994, 0.0871], ["Ge", 0.2533, 0.2494, 0.0883], ["Ge", 0.0059, 0.4961, 0.0882], ["Ge", 0.2532, 0.7492, 0.0846], ["Ge", 0.5005, 0.0015, 0.0875], ["Ge", 0.7541, 0.2471, 0.087], ["Ge", 0.504, 0.4992, 0.0889], ["Ge", 0.7516, 0.7496, 0.0903], ["Ge", 0.1377, 0.3785, 0.0429], ["Ge", 0.3811, 0.1309, 0.0428], ["Ge", 0.1362, 0.8777, 0.0366], ["Ge", 0.3906, 0.6261, 0.0422], ["Ge", 0.6317, 0.3797, 0.0442], ["Ge", 0.8903, 0.1261, 0.0443], ["Ge", 0.6374, 0.8825, 0.0461], ["Ge", 0.8804, 0.6262, 0.0481], ["Ge", 0.0298, 0.2355, 0.9998], ["Ge", 0.2474, 0.0316, 0.9937], ["Ge", 0.9784, 0.7631, 0.0007], ["Ge", 0.2844, 0.4837, 0.9983], ["Ge", 0.4922, 0.2749, 0.0002], ["Ge", 0.7833, 0.9844, 0.0014], ["Ge", 0.5416, 0.7388, 0.0016], ["Ge", 0.7487, 0.5167, 0.0013], ["Ta", 0.6074, 0.2632, 0.5986], ["O", 0.3104, 0.44, 0.6778], ["Ta", 0.5762, 0.5184, 0.8408], ["O", 0.7842, 0.0843, 0.7049], ["O", 0.3531, 0.9032, 0.5683], ["O", 0.3257, 0.2906, 0.8296], ["O", 0.4963, 0.2948, 0.6501], ["O", 0.9899, 0.3846, 0.7949], ["O", 0.1176, 0.0465, 0.8767], ["O", 0.356, 0.4907, 0.5934], ["O", 0.339, 0.7614, 0.679], ["O", 0.1842, 0.6688, 0.4821], ["La", 0.3858, 0.6719, 0.9072], ["O", 0.7149, 0.8536, 0.8814], ["O", 0.118, 0.3336, 0.5432], ["La", 0.4633, 0.2598, 0.8884], ["Ta", 0.8334, 0.9752, 0.7491], ["La", 0.7892, 0.6902, 0.917], ["O", 0.4196, 0.0565, 0.4954], ["La", 0.3944, 0.3914, 0.7427], ["O", 0.5878, 0.0013, 0.5808], ["O", 0.8199, 0.8488, 0.7049], ["O", 0.6818, 0.1568, 0.6354], ["O", 0.9223, 0.2016, 0.5735], ["O", 0.9917, 0.3749, 0.6166], ["La", 0.3684, 0.0849, 0.7921], ["O", 0.4176, 0.4678, 0.8792], ["La", 0.0306, 0.5852, 0.8134], ["O", 0.0363, 0.1128, 0.6424], ["O", 0.1274, 0.1258, 0.9809], ["O", 0.3825, 0.912, 0.7482], ["O", 0.0498, 0.6232, 0.653], ["La", 0.6598, 0.8072, 0.8141], ["La", 0.8694, 0.2259, 0.658], ["O", 0.9252, 0.5659, 0.746], ["O", 0.6719, 0.7943, 0.581], ["La", 0.0575, 0.9317, 0.8079], ["O", 0.5379, 0.2069, 0.7748], ["O", 0.6946, 0.4022, 0.6045], ["O", 0.8515, 0.3386, 0.4655], ["La", 0.7232, 0.1964, 0.8126], ["O", 0.248, 0.8236, 0.9098], ["O", 0.116, 0.7485, 0.777], ["O", 0.6547, 0.6372, 0.9827], ["La", 0.1495, 0.1169, 0.7114], ["O", 0.44, 0.5207, 0.8035], ["O", 0.9865, 0.677, 0.9556], ["La", 0.5646, 0.1588, 0.7064], ["O", 0.2609, 0.9132, 0.8298], ["O", 0.319, 0.0308, 0.9448], ["O", 0.8859, 0.5631, 0.5778], ["La", 0.2587, 0.7243, 0.61], ["O", 0.383, 0.3725, 0.9777], ["La", 0.0081, 0.7601, 0.7115], ["O", 0.6914, 0.1281, 0.4726], ["O", 0.1414, 0.1103, 0.4609], ["Ta", 0.5162, 0.865, 0.5611], ["O", 0.6805, 0.9879, 0.7753], ["Ta", 0.0821, 0.2443, 0.588], ["Ta", 0.2828, 0.4563, 0.8377], ["La", 0.7764, 0.253, 0.9253], ["O", 0.6802, 0.5911, 0.8033], ["O", 0.8993, 0.0839, 0.7917], ["O", 0.5383, 0.9675, 0.6825], ["O", 0.6785, 0.2394, 0.546], ["Ta", 0.2605, 0.9713, 0.8875], ["O", 0.8731, 0.2451, 0.8656], ["La", 0.0044, 0.6925, 0.529], ["O", 0.5043, 0.802, 0.9531], ["O", 0.9698, 0.9786, 0.4942], ["O", 0.5601, 0.2328, 0.9532], ["O", 0.5658, 0.8768, 0.5041], ["La", 0.0371, 0.4954, 0.9273], ["O", 0.8615, 0.8583, 0.9804], ["La", 0.3333, 0.7366, 0.7945], ["O", 0.3444, 0.1827, 0.7232], ["Ta", 0.0433, 0.9667, 0.6068], ["O", 0.3001, 0.2927, 0.4829], ["O", 0.2223, 0.2642, 0.624], ["O", 0.4594, 0.713, 0.5839], ["O", 0.1554, 0.6098, 0.5641], ["O", 0.0154, 0.9606, 0.7341], ["O", 0.2236, 0.4838, 0.7836], ["La", 0.713, 0.9136, 0.6451], ["O", 0.7774, 0.3322, 0.7526], ["La", 0.6222, 0.6169, 0.6089], ["O", 0.6429, 0.6136, 0.4686], ["O", 0.1366, 0.0845, 0.5725], ["La", 0.8562, 0.3754, 0.5432], ["O", 0.1, 0.8769, 0.6503], ["O", 0.8665, 0.8376, 0.7869], ["O", 0.9317, 0.5973, 0.876], ["La", 0.2609, 0.4833, 0.5229], ["O", 0.6276, 0.367, 0.8522], ["O", 0.6117, 0.6078, 0.8876], ["Ta", 0.3524, 0.3654, 0.6302], ["O", 0.0116, 0.27, 0.7156], ["O", 0.4547, 0.2761, 0.5719], ["La", 0.7747, 0.9777, 0.5241], ["La", 0.2278, 0.9825, 0.5192], ["O", 0.5894, 0.74, 0.6689], ["O", 0.9759, 0.2972, 0.9534], ["La", 0.5022, 0.2443, 0.5006], ["Ta", 0.9251, 0.5342, 0.6358], ["O", 0.7971, 0.6303, 0.6527], ["O", 0.5307, 0.7326, 0.75], ["O", 0.1067, 0.8564, 0.566], ["O", 0.8832, 0.9456, 0.5958], ["O", 0.1618, 0.108, 0.7846], ["Ta", 0.9217, 0.3935, 0.7414], ["O", 0.8132, 0.7859, 0.4927], ["O", 0.7361, 0.0538, 0.9555], ["O", 0.4702, 0.463, 0.4951], ["O", 0.5611, 0.4589, 0.7152], ["O", 0.9813, 0.506, 0.4965], ["La", 0.0563, 0.2285, 0.8372], ["La", 0.5819, 0.9742, 0.9131], ["O", 0.232, 0.5474, 0.9521], ["O", 0.4046, 0.0569, 0.871], ["O", 0.137, 0.4139, 0.8655], ["O", 0.3438, 0.8538, 0.4674], ["O", 0.8676, 0.429, 0.6811], ["Ta", 0.4689, 0.8258, 0.7048], ["La", 0.6861, 0.5949, 0.7233], ["O", 0.8033, 0.4747, 0.9517], ["O", 0.4705, 0.7683, 0.8455], ["O", 0.6371, 0.1422, 0.8775], ["O", 0.2467, 0.6222, 0.8516]]}, "structure_after_r2scan": {"lattice_angstrom": [[11.361, 0.0, 0.0], [0.0, 11.361, 0.0], [0.0, 0.0, 32.049]], "sites_fractional": [["Ge", 0.0288, 0.0111, 0.4437], ["Ge", 0.2429, 0.2259, 0.4376], ["Ge", 0.9575, 0.467, 0.4445], ["Ge", 0.2504, 0.7473, 0.4388], ["Ge", 0.4702, 0.9379, 0.4582], ["Ge", 0.7609, 0.2437, 0.4347], ["Ge", 0.5332, 0.5217, 0.4471], ["Ge", 0.7383, 0.7328, 0.4496], ["Ge", 0.1188, 0.371, 0.4023], ["Ge", 0.3874, 0.1049, 0.3995], ["Ge", 0.1228, 0.8688, 0.396], ["Ge", 0.3863, 0.6222, 0.4004], ["Ge", 0.6198, 0.371, 0.3983], ["Ge", 0.8885, 0.1169, 0.3964], ["Ge", 0.621, 0.8681, 0.405], ["Ge", 0.8675, 0.622, 0.4005], ["Ge", 0.0031, 0.2514, 0.3533], ["Ge", 0.2501, 0.9998, 0.3538], ["Ge", 0.9942, 0.7442, 0.3544], ["Ge", 0.2493, 0.4981, 0.3571], ["Ge", 0.4931, 0.2446, 0.3542], ["Ge", 0.7465, 0.9954, 0.3568], ["Ge", 0.5018, 0.7515, 0.3549], ["Ge", 0.7466, 0.4981, 0.3545], ["Ge", 0.125, 0.125, 0.3102], ["Ge", 0.375, 0.375, 0.3102], ["Ge", 0.125, 0.625, 0.3102], ["Ge", 0.375, 0.875, 0.3102], ["Ge", 0.625, 0.125, 0.3102], ["Ge", 0.875, 0.375, 0.3102], ["Ge", 0.625, 0.625, 0.3102], ["Ge", 0.875, 0.875, 0.3102], ["Ge", 0.0, 0.0, 0.2659], ["Ge", 0.25, 0.25, 0.2659], ["Ge", 0.0, 0.5, 0.2659], ["Ge", 0.25, 0.75, 0.2659], ["Ge", 0.5, 0.0, 0.2659], ["Ge", 0.75, 0.25, 0.2659], ["Ge", 0.5, 0.5, 0.2659], ["Ge", 0.75, 0.75, 0.2659], ["Ge", 0.125, 0.375, 0.2215], ["Ge", 0.375, 0.125, 0.2215], ["Ge", 0.125, 0.875, 0.2215], ["Ge", 0.375, 0.625, 0.2215], ["Ge", 0.625, 0.375, 0.2215], ["Ge", 0.875, 0.125, 0.2215], ["Ge", 0.625, 0.875, 0.2215], ["Ge", 0.875, 0.625, 0.2215], ["Ge", 0.0, 0.25, 0.1772], ["Ge", 0.25, 0.0, 0.1772], ["Ge", 0.0, 0.75, 0.1772], ["Ge", 0.25, 0.5, 0.1772], ["Ge", 0.5, 0.25, 0.1772], ["Ge", 0.75, 0.0, 0.1772], ["Ge", 0.5, 0.75, 0.1772], ["Ge", 0.75, 0.5, 0.1772], ["Ge", 0.125, 0.125, 0.1329], ["Ge", 0.375, 0.375, 0.1329], ["Ge", 0.125, 0.625, 0.1329], ["Ge", 0.375, 0.875, 0.1329], ["Ge", 0.625, 0.125, 0.1329], ["Ge", 0.875, 0.375, 0.1329], ["Ge", 0.625, 0.625, 0.1329], ["Ge", 0.875, 0.875, 0.1329], ["Ge", 0.0084, 0.9957, 0.0873], ["Ge", 0.251, 0.2509, 0.0886], ["Ge", 0.0029, 0.4991, 0.0887], ["Ge", 0.2509, 0.7509, 0.0849], ["Ge", 0.498, 0.0038, 0.088], ["Ge", 0.7512, 0.2497, 0.0874], ["Ge", 0.5018, 0.5006, 0.0886], ["Ge", 0.7482, 0.7523, 0.0904], ["Ge", 0.1326, 0.3796, 0.0433], ["Ge", 0.3768, 0.1315, 0.0427], ["Ge", 0.1323, 0.8787, 0.036], ["Ge", 0.3859, 0.6276, 0.0417], ["Ge", 0.6274, 0.3796, 0.043], ["Ge", 0.8877, 0.1288, 0.0452], ["Ge", 0.6326, 0.8856, 0.0459], ["Ge", 0.876, 0.6285, 0.0483], ["Ge", 0.0255, 0.2379, 1.0], ["Ge", 0.2417, 0.0354, 0.9933], ["Ge", 0.971, 0.7664, 0.0008], ["Ge", 0.2769, 0.4852, 0.9983], ["Ge", 0.4838, 0.2759, 0.9993], ["Ge", 0.7798, 0.9899, 0.0024], ["Ge", 0.5344, 0.7443, 0.0013], ["Ge", 0.7423, 0.523, 0.0016], ["Ta", 0.5905, 0.2686, 0.5986], ["O", 0.2928, 0.4394, 0.6804], ["Ta", 0.5561, 0.5564, 0.8406], ["O", 0.7682, 0.115, 0.7074], ["O", 0.3733, 0.9175, 0.5707], ["O", 0.3073, 0.3009, 0.8298], ["O", 0.4776, 0.2899, 0.6521], ["O", 0.9724, 0.4042, 0.7927], ["O", 0.1137, 0.0619, 0.8732], ["O", 0.3594, 0.4809, 0.5983], ["O", 0.3312, 0.7627, 0.6804], ["O", 0.1819, 0.6702, 0.4794], ["La", 0.3642, 0.676, 0.9092], ["O", 0.6807, 0.8668, 0.8835], ["O", 0.1405, 0.3523, 0.5482], ["La", 0.4581, 0.285, 0.885], ["Ta", 0.8202, 0.0006, 0.7485], ["La", 0.7708, 0.7004, 0.9159], ["O", 0.4374, 0.0522, 0.4945], ["La", 0.4108, 0.4048, 0.7387], ["O", 0.6283, 0.9717, 0.566], ["O", 0.8028, 0.867, 0.7072], ["O", 0.6661, 0.156, 0.6317], ["O", 0.9238, 0.215, 0.5539], ["O", 0.9604, 0.3843, 0.6093], ["La", 0.3503, 0.1094, 0.7894], ["O", 0.397, 0.4865, 0.8767], ["La", 0.019, 0.6019, 0.8134], ["O", 0.9969, 0.132, 0.6356], ["O", 0.1238, 0.1309, 0.9799], ["O", 0.392, 0.9432, 0.7434], ["O", 0.0495, 0.6427, 0.6492], ["La", 0.649, 0.8371, 0.8133], ["La", 0.8416, 0.2518, 0.6585], ["O", 0.9183, 0.5924, 0.744], ["O", 0.6382, 0.7577, 0.5886], ["La", 0.0493, 0.9502, 0.8049], ["O", 0.5235, 0.2318, 0.7685], ["O", 0.6727, 0.4114, 0.6074], ["O", 0.8495, 0.3544, 0.4624], ["La", 0.7087, 0.2304, 0.8097], ["O", 0.2399, 0.8361, 0.9058], ["O", 0.1054, 0.768, 0.7739], ["O", 0.6526, 0.647, 0.9842], ["La", 0.132, 0.1417, 0.7064], ["O", 0.4232, 0.529, 0.7994], ["O", 0.9779, 0.6825, 0.9556], ["La", 0.5472, 0.1362, 0.7043], ["O", 0.2621, 0.9262, 0.8268], ["O", 0.3138, 0.0328, 0.9443], ["O", 0.8865, 0.5862, 0.5748], ["La", 0.2441, 0.7454, 0.6095], ["O", 0.3775, 0.3768, 0.9772], ["La", 0.9958, 0.7792, 0.7089], ["O", 0.6966, 0.1494, 0.4723], ["O", 0.1479, 0.11, 0.4594], ["Ta", 0.5168, 0.8424, 0.5563], ["O", 0.6623, 0.0134, 0.7726], ["Ta", 0.0637, 0.2602, 0.5851], ["Ta", 0.2684, 0.4692, 0.8331], ["La", 0.7709, 0.2609, 0.9252], ["O", 0.6727, 0.6228, 0.806], ["O", 0.8851, 0.11, 0.7911], ["O", 0.5302, 0.9596, 0.6712], ["O", 0.6717, 0.2512, 0.5472], ["Ta", 0.255, 0.9856, 0.8848], ["O", 0.8619, 0.2707, 0.8653], ["La", 0.0049, 0.7135, 0.5253], ["O", 0.4913, 0.8069, 0.9536], ["O", 0.9941, 0.9637, 0.4944], ["O", 0.5454, 0.228, 0.9519], ["O", 0.5387, 0.8373, 0.4981], ["La", 0.0217, 0.5014, 0.9256], ["O", 0.858, 0.8657, 0.9811], ["La", 0.3199, 0.7412, 0.7914], ["O", 0.324, 0.1948, 0.7204], ["Ta", 0.0372, 0.9822, 0.605], ["O", 0.3019, 0.2887, 0.4829], ["O", 0.1926, 0.2642, 0.6294], ["O", 0.428, 0.6978, 0.5741], ["O", 0.1573, 0.6264, 0.5626], ["O", 0.9973, 0.9802, 0.7327], ["O", 0.2089, 0.4984, 0.7797], ["La", 0.7119, 0.886, 0.6386], ["O", 0.7587, 0.3768, 0.7499], ["La", 0.5599, 0.596, 0.621], ["O", 0.6549, 0.6055, 0.4668], ["O", 0.1299, 0.0995, 0.5727], ["La", 0.8375, 0.4008, 0.5414], ["O", 0.0962, 0.9067, 0.6515], ["O", 0.8495, 0.8665, 0.7905], ["O", 0.9181, 0.6112, 0.8759], ["La", 0.2735, 0.5012, 0.5263], ["O", 0.5988, 0.3931, 0.8437], ["O", 0.603, 0.6007, 0.8945], ["Ta", 0.3307, 0.3569, 0.6344], ["O", 0.9891, 0.2895, 0.7131], ["O", 0.4427, 0.2615, 0.5706], ["La", 0.7881, 0.0213, 0.5252], ["La", 0.2412, 0.0045, 0.5225], ["O", 0.5834, 0.7399, 0.6728], ["O", 0.9689, 0.3019, 0.9545], ["La", 0.5036, 0.2457, 0.4992], ["Ta", 0.9171, 0.5623, 0.6327], ["O", 0.8051, 0.6691, 0.6525], ["O", 0.5216, 0.7519, 0.7519], ["O", 0.1157, 0.8716, 0.567], ["O", 0.8833, 0.9403, 0.5908], ["O", 0.1463, 0.1252, 0.7812], ["Ta", 0.9094, 0.4207, 0.7388], ["O", 0.8104, 0.7982, 0.4918], ["O", 0.733, 0.0632, 0.9571], ["O", 0.475, 0.4628, 0.4934], ["O", 0.5509, 0.504, 0.7003], ["O", 0.9716, 0.5207, 0.4957], ["La", 0.0419, 0.2464, 0.8337], ["La", 0.5647, 0.0001, 0.9184], ["O", 0.2204, 0.5485, 0.9526], ["O", 0.3997, 0.0715, 0.8706], ["O", 0.1204, 0.4307, 0.8622], ["O", 0.3237, 0.8715, 0.4639], ["O", 0.861, 0.4572, 0.6778], ["Ta", 0.4612, 0.8343, 0.7034], ["La", 0.6853, 0.6211, 0.7248], ["O", 0.7964, 0.4794, 0.9524], ["O", 0.4679, 0.7243, 0.8433], ["O", 0.6309, 0.1648, 0.8761], ["O", 0.2278, 0.6359, 0.848]]}, "definitions": "The barrier for holes is the channel's valence edge less the insulator's, and that for electrons is the insulator's conduction edge less the channel's. By our own rule, the glass's valence edge passes over one filled level for every 20 anions, which in oxides usually puts it 0.2 to 0.7 eV under the highest, and with nitrogen can put it further. Its conduction edge passes over up to as many empty levels that are spread over fewer than ten atoms.", "run_times": ["r²SCAN and HSE06 on the channel's crystal in our DFT code (8 atoms): 44 s on 16 vCPUs (Intel Xeon).", "melt, quench and vibrations of the glass with PET-MAD, 6 runs (95 atoms): 2,157 to 3,503 s each on 4 vCPUs (AMD EPYC).", "r²SCAN relaxation of the glass in our DFT code, 6 runs (95 atoms): 153 to 1,189 s each on 16 vCPUs (AMD EPYC, Intel Xeon).", "levels of the glass in our DFT code, once with HSE06 and twice with dielectric-dependent PBE0, 6 runs (95 atoms): 379 to 467 s each on 16 vCPUs (AMD EPYC, Intel Xeon).", "melt and quench of the insulator on the channel with PET-MAD, 10 runs (216 atoms): 802 to 1,340 s each on 16 vCPUs (AMD EPYC).", "r²SCAN relaxation of the stack in our DFT code, 10 runs (216 atoms): 286 to 861 s each on 16 vCPUs (AMD EPYC, Intel Xeon)."]}